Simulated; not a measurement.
{"formula": "TiTaNi4", "space_group": "P4/mmm", "property": "Bader charges", "method": {"name": "r²SCAN, with Bader's analysis of the density", "program": "our DFT code", "known_error": "In our tests on over 100 crystals, our DFT code's and VASP's mean charges of an element differed by 0.01 e in the median, and by about 0.3 e at most, in perchlorates, where our DFT code's match a calculation with all the electrons."}, "notes": ["A Bader charge is not an oxidation state: in a salt it's usually smaller, and in an alloy it also counts how the atoms share the space.", "Our own script averages the atoms' charges, and gives any maximum of the density on a bond between two like atoms of a non-metal or metalloid to those atoms.", "Electrons between the atoms, as in an electride, count as an atom's unless the density has a maximum there.", "The values leave out spin–orbit coupling."], "values": {"mean_charges_e": {"Ti": 1.41, "Ta": 1.27, "Ni": -0.67}, "mean_basin_volumes_Å3": {"Ti": 9.4, "Ta": 12.8, "Ni": 13.3}}, "structure": {"cell": {"a": 3.104, "c": 7.83}, "sites": [["Ti", "1a", 0, 0, 0], ["Ta", "1d", 0.5, 0.5, 0.5], ["Ni", "2g", 0, 0, 0.333], ["Ni", "2h", 0.5, 0.5, 0.1638]], "relaxed_in": "r²SCAN", "starting_structure": "a calculated one from the Open Quantum Materials Database"}, "ground_state": {"method": "r²SCAN", "program": "our DFT code", "energy_above_hull_meV_per_atom": 56, "magnetic_order": "none"}, "run_times": {"this_property": ["Our DFT code, r²SCAN single point with Bader charges (6 atoms, 1,152 k-points): 24 s on 4 vCPUs (AMD EPYC)."]}}